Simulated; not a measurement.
{"formula": "Ag2O(SO4)", "space_group": "C2/m", "property": "electric field gradients and quadrupole couplings", "method": {"name": "r²SCAN", "program": "dft", "known_error": "In our tests on 74 crystals, 83 quadrupole couplings of various elements lay typically 10% from the measured ones, and within 25% four times in five, though small ones can be far off."}, "notes": ["The gradients are for atoms at rest. Vzz is the tensor's principal value of largest size. A coupling is the size of eQVzz/h, for the isotope's tabulated quadrupole moment Q (Stone, IAEA, INDC(NDS)-0833, 2021). A site's number counts its element's sites in the structure's order."], "caution": "Some of these results are doubtful; see the notes after them.", "structure": {"cell": {"a": 10.129, "b": 6.877, "c": 7.872, "beta": 121.15}, "sites": [["Ag", "4e", 0.25, 0.25, 0], ["Ag", "4i", 0.0937, 0, 0.2502], ["S", "4i", 0.4276, 0, 0.702], ["O", "4i", 0.1428, 0, 0.9879], ["O", "4i", 0.3382, 0, 0.7987], ["O", "4i", 0.3315, 0, 0.4847], ["O", "8j", 0.0285, 0.3211, 0.7579]], "relaxed_in": "r²SCAN", "starting_structure": "a calculated one from the Open Quantum Materials Database"}, "values": {"sites": {"Ag1": {"Vzz_1e21_V_per_m2": -7.04, "asymmetry": 0.54}, "Ag2": {"Vzz_1e21_V_per_m2": -3.78, "asymmetry": 0.65}, "S": {"Vzz_1e21_V_per_m2": 2.61, "asymmetry": 0.91, "isotope": "33S", "quadrupole_coupling_size_MHz": 4.38, "highest_NQR_line_MHz": 2.48}, "O1": {"Vzz_1e21_V_per_m2": -11.8, "asymmetry": 0.14, "Vzz_axis": "at 82° to its shortest bond (to Ag)", "isotope": "17O", "quadrupole_coupling_size_MHz": 7.31, "highest_NQR_line_MHz": 2.19}, "O2": {"Vzz_1e21_V_per_m2": 13.0, "asymmetry": 0.13, "Vzz_axis": "towards a neighbouring S", "isotope": "17O", "quadrupole_coupling_size_MHz": 8.02, "highest_NQR_line_MHz": 2.4}, "O3": {"Vzz_1e21_V_per_m2": 14.1, "asymmetry": 0.05, "Vzz_axis": "towards a neighbouring S", "isotope": "17O", "quadrupole_coupling_size_MHz": 8.71, "highest_NQR_line_MHz": 2.61}, "O4": {"Vzz_1e21_V_per_m2": 13.9, "asymmetry": 0.75, "Vzz_axis": "towards a neighbouring S", "isotope": "17O", "quadrupole_coupling_size_MHz": 8.59, "highest_NQR_line_MHz": 2.37}}}, "ground_state": {"method": "r²SCAN", "program": "dft", "energy_above_hull_meV_per_atom": 89, "magnetic_order": "none"}, "notes_on_the_results": {"notes": ["By Löwdin's projections, O2's p orbital along the axis of Vzz holds 1.47 electrons, and the two across it 1.78 each on average; O3's p orbital along the axis of Vzz holds 1.45 electrons, and the two across it 1.78 each on average; O4's p orbital along the axis of Vzz holds 1.44 electrons, and the two across it 1.78 each on average. These counts move charge from anions to cations, so they compare only between sites with like neighbours, and to about 0.03 electron. In our tests such counts followed large changes of a gradient, but not always those of about 10%.", "Where the asymmetry is near 1, Vzz's sign and axis say little.", "The remaining notes are on the crystal's structure and ground state.", "In r²SCAN, a gap as narrow as this crystal's is often half the real one, or less."]}, "run_times": {"this_property": ["r²SCAN single point with electric field gradients, 2 runs (16 atoms): 15 s (384 k-points) and 26 s (896 k-points) on 16 vCPUs (AMD EPYC).", "r²SCAN single point (16 atoms, 384 k-points): 18 s on 16 vCPUs (AMD EPYC).", "Together these used 16 vCPU-minutes."]}}